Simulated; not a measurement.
{"formula": "SrFeGaP", "space_group": "P4/nmm", "property": "magnetic ground state among collinear orders", "method": {"name": "r²SCAN", "program": "dft", "known_error": "On metals of V to Ni other than oxides and halides in our tests, it told rightly whether a magnet has a net moment or is an antiferromagnet in 82 of 96, made strong magnets' net moments 14% too large on average, and gave moments to 13 of 22 that have no magnetic order. Its competing phases and elements may have used any of our builds. Put on one zero, their energies agreed within 0.13 meV per atom in nine of ten, but about one magnetic run in fifty ended in another state."}, "notes": ["The moments are spins alone, and a site's is that within a sphere whose radius is about 0.4 of its atom's shortest bond.", "r²SCAN puts the magnetic metals Cr, Fe and Co too low in energy beside many of their compounds, so one that has been made can seem unstable, most of all where that element is among its competing phases.", "Plain r²SCAN's moments in the antiferromagnetic metals that we tested were about right where the measured ones are large, but 1 to 2 μB too high where those are about 2 μB or less. Plain r²SCAN also gives moments, small or large, to many metals that have no magnetic order.", "In square sheets of Fe in tetrahedra, r²SCAN gives moments that are too large, and often a gap. Real crystals with such sheets are mostly metals, with smaller moments or, as in FeSe and LiFeAs, no magnetic order."], "caution": "Some of these results are doubtful; see the notes after them.", "structure": {"origin_choice": 2, "cell": {"a": 3.829, "c": 11.489}, "sites": [["Sr", "2c", 0.25, 0.25, 0.2474], ["Fe", "2a", 0.75, 0.25, 0], ["Ga", "2b", 0.75, 0.25, 0.5], ["P", "2c", 0.25, 0.25, 0.8877]], "relaxed_in": "r²SCAN", "starting_structure": "a calculated one from the Alexandria database"}, "values": {"magnetic_order": "antiferromagnetic", "kind_of_order_is_decided_in_this_method": true, "net_moment_μB_per_formula_unit": 0.0, "site_moments_μB": {"Fe": [2.46, -2.46]}, "list_of_orders": [{"order": "the ground state's order (spins opposed in half of the Fe–Fe pairs at 2.71 Å, all at 3.83 Å and all at 11.49 Å)", "energy_meV_per_magnetic_atom": -263}, {"order": "spins opposed in half of the Fe–Fe pairs at 2.71 Å, all at 3.83 Å and none at 11.49 Å", "energy_meV_per_magnetic_atom": -263}, {"order": "spins opposed in half of the Fe–Fe pairs at 2.71 Å, half at 3.83 Å and all at 11.49 Å", "energy_meV_per_magnetic_atom": -142}, {"order": "spins opposed in all of the Fe–Fe pairs at 2.71 Å, none at 3.83 Å and none at 11.49 Å", "energy_meV_per_magnetic_atom": -106}, {"order": "parallel spins", "energy_meV_per_magnetic_atom": 0}]}, "ground_state": {"method": "r²SCAN", "program": "dft", "energy_above_hull_meV_per_atom": 146}, "notes_on_the_results": {"notes": ["By their coarse meshes of k-points, the list's energies can be several meV off.", "Spins are opposed in half of the Fe–Fe pairs at 2.71 Å and in all at 3.83 Å. The spins form alternating (111) layers, 2.6 Å apart.", "This is the lowest state found from 24 collinear starts. The list's distances and energies, per Fe, are from rougher runs with fewer k-points, on one structure close to the final one. With the two compared states relaxed and with the full k-points, this state lies 190 meV per Fe below parallel spins. The list leaves out further states, from +2.1 up.", "In its magnetic order, a distortion strains the crystal by up to 0.9%, which is averaged out in the structure that is given."]}}